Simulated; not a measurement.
{"fragment": "SiHCl3", "formula": "SiHCl3", "covered_by": "F*, 21 in the cell, or 16.9 a nm²", "face": "tetragonal MoSi₂(112)", "about": "Part of a network of reactions for the thermal atomic layer deposition of MoSi2 on itself. The slab was cut from the crystal at rev-vdW-DF2's lattice (a = 3.215, c = 7.867 Å), and is 8.3 Å thick, with its lowest 57% of atoms held and Si outermost. In rev-vdW-DF2 it had the lowest surface energy of 19 endings of 9 low-index faces that aren't polar, each in its smallest cell, at chemical potentials midway between those of the film's equilibria with its two neighbouring solids. In rev-vdW-DF2's tests of this slab with Cl, CO and an adatom, a finer k-mesh than the energies' moved an energy of adsorption by up to 0.02 eV (1.8%), a wider cell (where the site was the same) by 0.03 eV (2.3%), and more held layers by 0.09 eV (7.4%), where the percentages are of those energies' mean size. Its outer atoms shift off their symmetric places, in patterns that lie within 0.02 eV a cell of one another. The film is taken to be this form of the crystal, though it may grow in another, or be amorphous.", "method": "Plane-wave PAW DFT in our DFT code. rev-vdW-DF2 made the structures and vibrations, from starts that learned potentials proposed, and r²SCAN+rVV10, optB88-vdW and RPBE are single points on those structures. optB88-vdW is close kin to rev-vdW-DF2, so their agreement shows little. RPBE has no dispersion, so it binds large fragments too weakly, to the slab and to each other. A star marks what is adsorbed. Energies are electronic, with no zero-point energy unless they say so. PET-MAD ran with D3 dispersion. The slab is Mo24Si60, with its lowest 48 atoms held, in a cell of 1.24 nm² by 27.5 Å, with a dipole correction. Its k-mesh is 2×2 shifted for structures and 3×3 for energies, which are extrapolated from a Gaussian smearing of 0.2 eV. Each energy had a search for lower electronic states. rev-vdW-DF2's also tested for a magnet, and the other methods have spin only where it found one. In a bond or a structure the slab's atoms are marked (s) and the layer's (l), and z is from the slab's highest atom under the layer alone. Atoms count as bonded within 1.22 times the sum of their covalent radii plus 0.1 Å, and hollows of different stacking aren't told apart. Wavenumbers are with the slab held still, so by the reduced mass the stretch of a bond to one of its atoms is too low, by up to about half where that atom is much the lighter. The layer is held still too, so the stretch of a heavy atom's bond to one of its light atoms can be several times too low. The layer's copies are spectators, and whatever the equation names is added to them. Every structure has that same count, which stay whole on the slab but are arranged anew, and its energy is taken against the layer alone, as its own search arranged it, which needn't be the lowest way. What is added can squeeze the spectators into the rest of a small cell, which can cost more than on a wide face at this coverage. Only a metal atom that is added, bare or in a complex, may bond to spectators, and not if one of its ligands is their like. Any other bond to one counts as another species, and so as another step. Whether such a layer would form, or last at a process's temperature, isn't tested here.", "the_layer_alone_in_rev-vdW-DF2": {"copies_by_their_bonds": {"F to 1 Si": 11, "F to 2 Si": 6, "F to 1 Mo and 1 Si": 4}, "it_rebuilds_the_face": "It moves atoms of the slab by up to about 1.4 Å."}, "known_errors": ["Against 9 binding energies of H, O and small molecules on Ru, Rh and Ir, derived from measurements, the mean absolute error was 0.33 eV (29% of the mean size) in rev-vdW-DF2, 0.49 (43%) in r²SCAN+rVV10, 0.33 (29%) in optB88-vdW and 0.29 (25%) in RPBE. In rev-vdW-DF2, all of them were too strong. RPBE's error is mostly that of NH₃ and two alkanes, which it binds too weakly or not at all. In rev-vdW-DF2, 7 differences between them of over 0.2 eV (0.61 on average) were 25% off, and 100% had the right sign. So rev-vdW-DF2 missed our pass mark (0.2 eV and 25%, with differences under 50% off and 85% right in sign). Trends between faces are barely tested. No measured case had a halogen, a precursor or a large ligand, or was on Mo or a compound.", "That check is of clean faces. Among spectators only two values were checked, water's binding among O on Ru and CO's barrier to burning among O on Rh (with 0.44 of a layer, against the measured 0.5), and the mean absolute error was 0.18 eV (20% of the mean size) in rev-vdW-DF2, 0.33 (37%) in r²SCAN+rVV10, 0.18 (21%) in optB88-vdW and 0.27 (30%) in RPBE. These are too few for a pass.", "A lower arrangement may exist. A fragment that is no step's reactant has seldom had such a start.", "Of 161 random states and tops on covered faces, a search twice as long from another seed found one lower by over 0.1 eV for 29 (18%), by 1.12 eV at most, and only a higher one for 25. It found one for 1 of the 2 that had none.", "In 14 random cases with no spin in the narrower cells, VASP's r²SCAN+rVV10 gave the saddles' heights over their two ends within 0.008 eV of this program's on average (1.0% of their mean size), and 0.04 eV at worst."], "search": "The learned potential PET-MAD relaxed 56 starts, and then 32 changes to the lowest. The starts brought the free molecule down onto the layer or into a hole in it, or took its poses from the clean face, so a lower form may lie behind a barrier. Some were set aside, as one of the slab's atoms left its site (17 starts). Another learned potential relaxed the lowest again. DFT relaxed 5 of the proposed structures.", "reaction": "SiHCl3(g) → SiHCl3*", "its_energy_eV": {"covered": {"rev-vdW-DF2": -0.37, "r²SCAN+rVV10": -0.42, "optB88-vdW": -0.53, "RPBE": 0.2, "range": "0.73 eV, 192% of their mean size (0.16 eV without RPBE)", "signs": "differ, but only by RPBE's"}, "clean": {"rev-vdW-DF2": -0.4, "r²SCAN+rVV10": -0.41, "optB88-vdW": -0.5, "RPBE": 0.22}}, "rise_from_the_clean_face_eV": {"rev-vdW-DF2": 0.03, "r²SCAN+rVV10": -0.01, "optB88-vdW": -0.03, "RPBE": -0.03, "range": "0.06 eV, of values near zero (0.06 eV without RPBE)", "signs": "too near zero to tell"}, "in_rev-vdW-DF2": {"bonded": "it lies clear of the slab", "bonded_on_the_clean_face": "no bond to the slab", "bonds_to_the_slab_Å": "none, and the nearest contact is 4.07 Å", "own_bonds_Å": {"Cl1–Si2": 2.04, "Si2–H3": 1.48, "Si2–Cl4": 2.04, "Si2–Cl5": 2.05}, "bader_charge_e": 0.04, "bader_charges_e": {"Cl1": -0.72, "Si2": 2.81, "H3": -0.61, "Cl4": -0.72, "Cl5": -0.72}, "work_function_eV": {"the_layer_alone": 6.63, "with_it": 6.32}, "wavenumbers_cm-1": "13 22 38 42 44 47 165 167 239 469 561 574 767 775 2238", "to_the_nearest_spectators_Å": ["Cl5–F(l) 3.23", "Cl4–F(l) 3.31", "Cl1–F(l) 3.35"], "structure_Å": "Cl1 0.00 0.00 3.70; Si2 -0.83 -1.85 3.95; H3 -1.33 -1.99 5.33; Cl4 0.54 -3.31 3.55; Cl5 -2.42 -2.05 2.66; F(l) -3.64 -2.85 -0.22; F(l) 1.24 -4.67 0.62; F(l) 1.24 -1.37 0.91"}, "notes_on_the_results": {"doubts": ["SiHCl3*, with the layer, moves an atom of the slab by about 1.38 Å, so it doesn't simply lie on the face as that was cut."]}, "run_times": ["a search for a fragment's layers with the learned potential PET-MAD (113 atoms): 2,383 s on 16 vCPUs (AMD EPYC).", "anneals by molecular dynamics, and relaxations with a learned potential, and not DFT (105 atoms): 128 s on one shared H100.", "relaxations with a learned potential, and not DFT, 2 runs (105 to 110 atoms): 2 to 3 s each on one shared H100.", "rev-vdW-DF2 relaxation of a slab in our DFT code, 9 runs (105 to 110 atoms): 60 to 437 s each on 16 vCPUs (AMD EPYC, Intel Xeon).", "rev-vdW-DF2 single point on a slab in our DFT code, with a search for lower electronic states, 4 runs (105 to 110 atoms): 61 to 920 s each on 16 vCPUs (AMD EPYC, Intel Xeon).", "a search for a fragment's poses with the learned potential PET-MAD (89 atoms): 430 s on 16 vCPUs (AMD EPYC).", "a search for a fragment's poses among spectators with the learned potential PET-MAD (110 atoms): 1,038 s on 16 vCPUs (Intel Xeon).", "r²SCAN+rVV10 single point on a slab in our DFT code, with a search for lower electronic states, 2 runs (105 to 110 atoms): 158 to 224 s each on 16 vCPUs (AMD EPYC).", "optB88-vdW single point on a slab in our DFT code, with a search for lower electronic states, 2 runs (105 to 110 atoms): 70 to 97 s each on 16 vCPUs (Intel Xeon).", "RPBE single point on a slab in our DFT code, with a search for lower electronic states, 2 runs (105 to 110 atoms): 37 to 61 s each on 16 vCPUs (AMD EPYC, Intel Xeon).", "rev-vdW-DF2 force constants of an adsorbate by finite differences in our DFT code (110 atoms): 385 s on 16 vCPUs (AMD EPYC)."]}